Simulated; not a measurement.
{"material": "Fm-3m ZrB₁₂(110) on I4₁/amd Sn(101)", "family": "joints between two conductors", "design": {"substrate": "Sn", "film": "ZrB12", "fit": 1}, "method": "One abrupt interface between two stoichiometric slabs in vacuum, at 0 K, with the film strained to the substrate. Indices are on the axes of each space group's standard setting. Each crystal was relaxed beforehand in r²SCAN+rVV10 in VASP. The learned potential PET-MAD ranked its faces and endings, and with D3 chose the arrangement, and but for magnetic metals and some other magnets set the film's thinning and inner displacements and each slab's far face, which DFT holds as they are. r²SCAN+rVV10 in our DFT code (PAW, 480 eV, dipole correction) relaxed up to 6 Å on each side of the interface, and the same atoms of each slab alone, for up to three pairs of endings. The values are those of the pair with the highest work of separation less the cost of its two cuts, which is the potential's less what the bare slabs gain in DFT.", "check_against_measurements": {"summary": "The works were compared with published values for 30 pairs. The 6 pairs of solid elements, whose values rest on estimated surface energies, were 0.27 J/m² off (root mean square), but the 24 of a metal on a carbide, nitride or boride, mostly measured as liquid drops and then raised by 28% (the median by which the solid metals' calculated surface energies exceed their liquids' measured surface tensions), were 1.3 J/m² too high on average, and their differences hardly beat predicting none (1.15 against 1.26 J/m²). The work functions of 41 faces, nearly all of elements, were 0.31 eV off, and 0.11 eV too low on average. Works between other compounds, and the distance, are unchecked. About a fifth of the library was added after this comparison: most of its magnets, ordered alloys and semimetals, every crystal of over 24 atoms, and those with Pr, Nd or a noble gas.", "properties": {"work of separation": {"bar": "missed, with an error in a change of 1.18 J/m², against a bar of 0.45 and 1.44 for predicting no change", "least_change_taken_as_resolved": "1.45 J/m²"}, "contact potential": {"bar": "missed, with an error in a change of 0.41 eV, against a bar of 0.30 and 0.82 for predicting no change", "least_change_taken_as_resolved": "0.45 eV"}}}, "warnings": ["Nothing tests how far the two crystals would react in time, or whether this interface could be grown. Other faces, endings or oxygen contents can give very different values."], "caution": "Some of these results are doubtful; see the notes after them.", "substrate": {"formula": "Sn", "space_group": "I4_1/amd", "lattice_lengths_A": [5.836, 5.836, 3.185], "face": "(101)", "cells_in_the_ending": 1, "outer_planes_before_relaxing": "Sn, Sn at 0.7 Å, Sn at 2.8 Å", "bare_work_function_eV": 4.19}, "film": {"formula": "ZrB12", "space_group": "Fm-3m", "lattice_lengths_A": [7.388, 7.388, 7.388], "face": "(110)", "cells_in_the_ending": 1, "outer_planes_before_relaxing": "ZrB₂, B₅ at 0.9 Å, B₅ at 1.7 Å, ZrB₂ at 2.6 Å", "on_the_relaxed_bare_face": "each element's outermost atom lies at a depth of 0.0 Å for B and 0.1 Å for Zr", "note": "The lattice lengths are the unstrained crystal's, and the bare levels the strained film's.", "bare_work_function_eV": 4.27}, "fit": "2 cells of ZrB₁₂(110) on 4 of Sn(101), with [1-12] along [1-1-1], in 77.6 Å² and 144 atoms; the film is strained by +3.5% and −2.9% in the plane and +0.0% along its normal", "values": {"work_of_separation_J_per_m2": 1.92, "shortest_distance_across_A": 2.35, "contact_potential_eV": 0.08}, "standard_errors": {"work_of_separation_J_per_m2": 0.03, "contact_potential_eV": 0.32, "shortest_distance_across_A": 0.02}, "definitions": {"work_of_separation_J_per_m2": "The energy to part the interface into two relaxed slabs, with the film still strained.", "shortest_distance_across_A": "The shortest distance between an atom of the substrate and one of the film.", "contact_potential_eV": "The film's work function less the substrate's, on the bare faces that join.", "standard_errors": "Rough allowances for tied endings, a field in a slab, charge in r²SCAN's bands or a semimetal's gap on the k-mesh. They aren't statistical, and leave out the method's own error."}, "search": ["the learned potential PET-MAD, with D3's dispersion, relaxed 30 placings of 3 pairs of endings, and has a work of separation of 2.16 J/m² for this one", "Sn ends, before relaxing and in one cell of its face, in Sn, Sn at 0.7 Å, Sn at 2.8 Å", "ZrB₁₂ ends, before relaxing and in one cell of its face, in ZrB₂, B₅ at 0.9 Å, B₅ at 1.7 Å, ZrB₂ at 2.6 Å"], "other_endings": ["in the same DFT with ZrB₁₂ ending in B₅, B₅ at 0.9 Å, ZrB₂ at 1.8 Å, B₅ at 2.6 Å, which ranks 0.02 J/m² behind: contact potential +0.73 eV and work of separation 1.86 J/m², with a bare work function of 4.92 eV for ZrB₁₂ and B–Sn nearest across (its joined cell's furthest atom, of Sn, moved 1.03 Å)", "in the same DFT with ZrB₁₂ ending in B₅, ZrB₂ at 0.9 Å, B₅ at 1.8 Å, B₅ at 2.6 Å, which ranks 0.46 J/m² behind: contact potential +0.83 eV and work of separation 1.66 J/m², with a bare work function of 5.02 eV for ZrB₁₂ and B–Sn nearest across (its joined cell's furthest atom, of Sn, moved 2.20 Å; less sure, for a rearranged joined cell, a rearranged bare slab and a slab that may have changed form)", "another pair of endings ties with the first, in this ranking or in the potential's alone, so its values could have come first"], "bonding": "shortest distance across 2.35 Å (B–Sn, the film's atom first); contacts within 1.17 times their covalent radii and 0.7 Å of both atoms' shortest: B–Sn 14.2 per nm² at 2.35–2.61 Å, Zr–Sn 3.9 per nm² at 2.99–3.04 Å", "structure": {"cell_A": [[-8.847, 0.0, 0.0], [3.277, -8.773, 0.0], [0.0, 0.0, 35.84]], "symbols": "Sn Sn Sn Sn Sn Sn Sn Sn Sn Sn Sn Sn Sn Sn Sn Sn Sn Sn Sn Sn Sn Sn Sn Sn Sn Sn Sn Sn Sn Sn Sn Sn Sn Sn Sn Sn Sn Sn Sn Sn B B B B B B B B B B Zr B B B B B B B B B B B B Zr B B B B B B B B B B B B Zr B B B B B B B B B B B B Zr B B B B B B B B B B B B Zr B B B B B B B B B B B B Zr B B B B B B B B B B B B Zr B B B B B B B B B B B B Zr B B", "substrate_atoms": 40, "positions_from_the_learned_potential_A": [[-0.46, -0.41, 6.59], [-3.28, -2.88, 7.2], [-1.58, -1.39, 9.26], [-4.36, -3.82, 9.92], [-2.7, -2.37, 12.05], [-0.49, -0.43, 12.75], [-3.89, -3.41, 14.88], [-1.74, -1.47, 15.29], [-5.17, -5.99, 18.25], [-3.94, -3.3, 18.07], [-5.46, -4.8, 6.59], [0.57, -7.27, 7.2], [-6.58, -5.77, 9.26], [-0.51, -8.21, 9.92], [1.15, -6.76, 12.05], [-5.49, -4.82, 12.75], [0.0, -7.74, 14.77], [-6.63, -5.91, 15.47], [-4.73, -0.17, 18.13], [0.48, -6.71, 18.13], [-4.89, -0.41, 6.59], [-7.7, -2.88, 7.2], [-6.0, -1.39, 9.26], [0.07, -3.82, 9.92], [-7.13, -2.37, 12.05], [-4.92, -0.43, 12.75], [0.55, -3.39, 14.93], [-6.1, -1.46, 15.45], [-1.18, -4.26, 18.25], [-6.96, -3.3, 18.2], [-1.04, -4.8, 6.59], [-3.85, -7.27, 7.2], [-2.15, -5.77, 9.26], [-4.93, -8.21, 9.92], [-3.28, -6.76, 12.05], [-1.06, -4.82, 12.75], [-4.38, -7.77, 14.81], [-2.22, -5.83, 15.48], [-1.68, -0.84, 18.24], [-7.62, -0.05, 18.29], [-7.65, -0.27, 29.16], [-4.99, -5.73, 29.08], [0.13, -7.36, 29.2], [-7.37, -3.72, 29.25], [1.45, -8.43, 29.2], [-4.5, -7.3, 28.68], [-0.53, -5.82, 28.47], [-0.06, -4.03, 28.81], [3.02, -8.61, 28.56], [-3.27, -0.19, 28.48], [1.77, -6.58, 27.4], [-3.12, -7.15, 27.63], [-8.29, -1.31, 27.81], [-3.03, -0.04, 26.77], [-0.75, -5.83, 26.73], [-4.64, -7.22, 26.76], [3.21, -8.67, 26.78], [0.17, -4.36, 26.89], [-0.26, -7.27, 25.92], [-5.16, -5.84, 25.89], [1.79, -8.7, 25.92], [1.54, -4.35, 25.92], [-4.12, -8.74, 25.92], [0.05, -2.15, 25.03], [1.26, -7.25, 25.03], [2.13, -5.82, 25.03], [-4.14, -8.74, 24.23], [-5.23, -5.82, 24.11], [-0.25, -7.26, 24.13], [1.6, -4.37, 24.14], [1.78, -8.73, 24.15], [-4.72, -7.27, 23.35], [-0.78, -5.85, 23.32], [0.16, -4.39, 23.33], [3.2, -8.76, 23.33], [0.3, -8.7, 23.21], [1.67, -6.47, 22.61], [-3.2, -7.31, 22.51], [0.46, -1.49, 22.54], [0.36, -8.63, 21.46], [-0.9, -5.83, 21.5], [-4.71, -7.33, 21.57], [-0.03, -0.1, 21.55], [0.14, -4.38, 21.57], [-0.43, -7.28, 20.62], [-5.19, -5.92, 20.71], [-1.42, -0.16, 20.63], [1.54, -4.4, 20.67], [-4.13, -8.75, 20.66], [0.03, -2.2, 20.24], [1.22, -7.4, 20.27], [2.05, -5.93, 20.08], [-1.59, -4.66, 29.16], [-2.2, -1.34, 29.08], [-5.93, -2.97, 29.2], [-1.31, -8.11, 29.25], [-4.61, -4.05, 29.2], [-1.72, -2.92, 28.68], [-6.59, -1.43, 28.47], [-2.85, -8.41, 28.81], [-3.04, -4.22, 28.56], [-6.06, -4.58, 28.48], [-4.3, -2.19, 27.4], [-0.33, -2.76, 27.63], [-2.23, -5.7, 27.81], [-5.81, -4.43, 26.77], [-6.81, -1.45, 26.73], [-1.85, -2.83, 26.76], [-2.85, -4.28, 26.78], [-2.61, -8.74, 26.89], [-6.32, -2.88, 25.92], [-2.38, -1.45, 25.89], [-4.27, -4.31, 25.92], [-1.25, -8.74, 25.92], [-1.33, -4.36, 25.92], [-2.73, -6.53, 25.03], [-4.8, -2.86, 25.03], [-3.94, -1.43, 25.03], [-1.35, -4.36, 24.21], [-2.46, -1.44, 24.1], [-6.32, -2.88, 24.14], [-1.2, -8.74, 24.15], [-4.27, -4.34, 24.15], [-1.94, -2.88, 23.33], [-6.86, -1.47, 23.35], [-2.63, -8.77, 23.34], [-2.86, -4.38, 23.29], [-5.74, -4.31, 23.21], [-4.48, -2.0, 22.59], [-0.41, -2.93, 22.52], [-2.32, -5.89, 22.52], [-5.66, -4.24, 21.46], [-6.92, -1.47, 21.55], [-1.93, -2.95, 21.56], [-2.76, -4.54, 21.48], [-2.66, -8.77, 21.57], [-6.48, -2.89, 20.64], [-2.42, -1.53, 20.7], [-4.18, -4.57, 20.58], [-4.54, -0.0, 20.65], [-1.3, -4.33, 20.61], [-2.78, -6.68, 20.16], [-4.85, -3.02, 20.25], [-3.98, -1.57, 20.07]], "relaxed_positions_A": [[-0.46, -0.41, 6.59], [-3.28, -2.88, 7.2], [-1.58, -1.39, 9.26], [-4.36, -3.82, 9.92], [-2.7, -2.37, 12.05], [-0.49, -0.43, 12.75], [-3.84, -3.39, 14.87], [-1.68, -1.47, 15.34], [-5.4, -6.26, 18.25], [-3.88, -3.81, 17.95], [-5.46, -4.8, 6.59], [0.57, -7.27, 7.2], [-6.58, -5.77, 9.26], [-0.51, -8.21, 9.92], [1.15, -6.76, 12.05], [-5.49, -4.82, 12.75], [0.06, -7.74, 14.8], [-6.62, -5.88, 15.42], [-4.86, -0.33, 18.08], [0.24, -6.87, 18.15], [-4.89, -0.41, 6.59], [-7.7, -2.88, 7.2], [-6.0, -1.39, 9.26], [0.07, -3.82, 9.92], [-7.13, -2.37, 12.05], [-4.92, -0.43, 12.75], [0.64, -3.34, 14.85], [-6.03, -1.43, 15.37], [-1.11, -4.34, 18.36], [-6.84, -3.35, 18.38], [-1.04, -4.8, 6.59], [-3.85, -7.27, 7.2], [-2.15, -5.77, 9.26], [-4.93, -8.21, 9.92], [-3.28, -6.76, 12.05], [-1.06, -4.82, 12.75], [-4.33, -7.74, 14.77], [-2.18, -5.85, 15.41], [-1.88, -1.05, 18.37], [-7.7, -0.18, 18.4], [-7.68, -0.41, 29.24], [-5.02, -5.87, 29.16], [0.1, -7.5, 29.29], [-7.4, -3.86, 29.33], [1.42, -8.57, 29.28], [-4.53, -7.44, 28.77], [-0.56, -5.96, 28.55], [-0.09, -4.17, 28.89], [2.99, -8.75, 28.64], [-3.3, -0.33, 28.56], [1.73, -6.72, 27.48], [-3.15, -7.29, 27.71], [-8.32, -1.45, 27.9], [-3.06, -0.18, 26.85], [-0.78, -5.97, 26.81], [-4.67, -7.35, 26.84], [3.18, -8.8, 26.86], [0.14, -4.49, 26.97], [-0.29, -7.41, 26.0], [-5.2, -5.97, 25.97], [1.76, -8.84, 26.0], [1.51, -4.49, 26.0], [-4.15, -8.88, 26.0], [0.02, -2.29, 25.11], [1.23, -7.39, 25.11], [2.09, -5.95, 25.11], [-4.14, -8.87, 24.32], [-5.25, -5.98, 24.2], [-0.27, -7.42, 24.2], [1.54, -4.52, 24.22], [1.73, -8.85, 24.22], [-4.72, -7.39, 23.41], [-0.8, -5.97, 23.43], [0.14, -4.49, 23.4], [3.19, -8.87, 23.45], [0.23, -8.89, 23.25], [1.69, -6.75, 22.67], [-3.18, -7.37, 22.61], [0.48, -1.56, 22.62], [0.17, -8.92, 21.52], [-0.82, -5.88, 21.63], [-4.6, -7.43, 21.61], [-0.08, -0.09, 21.7], [0.09, -4.37, 21.62], [-0.35, -7.3, 20.75], [-5.07, -5.96, 20.73], [-1.46, -0.07, 20.79], [1.49, -4.32, 20.69], [-4.22, -8.91, 20.73], [0.04, -2.24, 20.33], [1.27, -7.33, 20.23], [2.13, -5.85, 20.26], [-1.62, -4.8, 29.24], [-2.24, -1.48, 29.16], [-5.96, -3.11, 29.29], [-1.34, -8.25, 29.33], [-4.65, -4.18, 29.28], [-1.75, -3.06, 28.77], [-6.62, -1.57, 28.55], [-2.88, -8.55, 28.89], [-3.07, -4.36, 28.64], [-6.09, -4.72, 28.56], [-4.33, -2.33, 27.48], [-0.36, -2.9, 27.71], [-2.26, -5.84, 27.9], [-5.84, -4.57, 26.85], [-6.84, -1.59, 26.81], [-1.88, -2.97, 26.84], [-2.88, -4.42, 26.86], [-2.64, -8.88, 26.97], [-6.35, -3.02, 26.0], [-2.41, -1.59, 25.97], [-4.31, -4.45, 26.0], [-1.28, -8.88, 26.0], [-1.36, -4.5, 26.0], [-2.76, -6.67, 25.11], [-4.83, -3.0, 25.11], [-3.97, -1.57, 25.11], [-1.37, -4.48, 24.31], [-2.48, -1.58, 24.19], [-6.32, -3.04, 24.19], [-1.24, -8.9, 24.21], [-4.33, -4.46, 24.21], [-1.95, -3.0, 23.42], [-6.85, -1.59, 23.44], [-2.64, -8.89, 23.38], [-2.89, -4.48, 23.42], [-5.82, -4.53, 23.26], [-4.38, -2.34, 22.66], [-0.41, -2.98, 22.63], [-2.31, -5.94, 22.58], [-5.87, -4.61, 21.53], [-6.86, -1.53, 21.66], [-1.87, -3.0, 21.62], [-2.84, -4.49, 21.63], [-2.74, -8.73, 21.57], [-6.35, -2.94, 20.78], [-2.34, -1.56, 20.75], [-4.23, -4.47, 20.72], [-4.61, 0.1, 20.64], [-1.37, -4.45, 20.71], [-2.73, -6.63, 20.22], [-4.78, -2.94, 20.1], [-3.94, -1.45, 20.15]], "largest_force_eV_per_A": 0.064}, "notes_on_the_results": {"warnings": ["The joined cell has rearranged, moving an atom of Sn in Sn by 2.4 Å, and another search could end elsewhere."]}, "run_times": ["structure search with the learned potential PET-MAD and D3 (144 atoms): 485 s on 16 vCPUs (AMD EPYC).", "r²SCAN+rVV10 relaxation of a slab in our DFT code, 8 runs (40 to 144 atoms): 41 to 520 s each on 16 vCPUs (AMD EPYC).", "r²SCAN+rVV10 single point of a slab in our DFT code, 7 runs (40 to 144 atoms): 39 to 196 s each on 16 vCPUs (AMD EPYC)."]}